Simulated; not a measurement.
{"material": "amorphous Al₀.₈Si₀.₂O₁.₆ on 4H-SiC", "family": "amorphous insulators on GaN and silicon carbide", "design": {"channel": "4H-SiC", "host": "Al", "guest": "Si", "share": 0.2, "nitrogen": 0}, "what": "one cell of amorphous Al₀.₈Si₀.₂O₁.₆", "formula": "Al36O72Si9", "method": "Quenched from the melt with the learned potential PET-MAD, which also gave the vibrations, and relaxed with its cell in r²SCAN (our DFT code). The gap with vibrations is from one snapshot, so its difference from the gap at rest is noisy. A gap is at Γ. It passes over one filled level for every 20 anions, and up to as many empty ones that are spread over fewer than ten atoms. Our DFT code is version 0.2.0, and VASP is version 6.6.1, in our patched build r10. PET-MAD gives forces in two ways, as the gradient of its energy and by a quicker direct prediction, which needn't agree with it. This cell was quenched with the gradient, and the glasses in the method's own check against measurements with the direct forces. The optical permittivity is from r²SCAN in VASP.", "check_against_measurements": {"summary": "Barriers for holes were compared with 18 photoemission values from three groups, mostly of simple oxides on GaN. A change of insulator within one group's values was 0.63 eV off, against 1.03 eV for predicting no change, but among the metal oxides alone it was hardly better than predicting no change. Barriers for electrons failed the same check (1.6 eV off, no better than no change), and oxynitrides, the interface's own dipole and the other properties are unchecked.", "properties": {"barrier for holes": {"bar": "missed, with an error in a change of 0.63 eV, where 0.5 was allowed and predicting no change gives 1.03", "least_change_taken_as_resolved": "0.65 eV"}}, "failed": {"barrier for electrons": "an error in a change of 1.63 eV, against a bar of 0.50 and 1.60 for predicting no change"}}, "known_limit": "Against 12 measured cases on GaN and SiC, ten of this method's conduction edges were within about 0.8 eV, as often high as low. MgO's was about 3 eV too low, and that of an oxide of Al and Ti 1.5 eV too high. So a change in the barrier for electrons between insulators was no better than predicting none.", "caveats": ["By our own rule, a cell is partly crystallised if its cations' strongest Bragg peak is over half a perfect crystal's. Glassy ones have 0.15 to 0.4 of it, and some lie between.", "The hybrid's gaps of these glasses can miss those of real films by about 2 eV either way. Silica's is 9.9 eV against a measured 8.9 (Afanas'ev and Stesmans, 2000), and MgO's barriers on GaN are 2.3 eV for holes and 0.1 for electrons, against a measured 1.2 and 2.8 (Supardan and colleagues, 2019)."], "quench_ps": 13.8, "partly_crystallised": false, "density_g_cm3": 2.859, "optical_permittivity_zz": 2.591, "gap_ev": {"r2scan": 4.55, "hse06": 5.663, "dielectric_dependent_pbe0": 7.796, "dielectric_dependent_pbe0_with_vibrations": 7.496}, "cations": {"Al": {"anions_around": 4.444, "median_bond_angstrom": 1.809}, "Si": {"anions_around": 4.0, "median_bond_angstrom": 1.632}}, "largest_force_left_ev_angstrom": 0.03, "structure_from_learned_potential": {"lattice_angstrom": [[11.23, 0.0, 0.0], [0.0, 11.23, 0.0], [0.0, 0.0, 11.23]], "sites_fractional": [["O", 0.2913, 0.5521, 0.5138], ["Al", 0.8158, 0.4903, 0.7099], ["O", 0.7373, 0.8425, 0.2214], ["O", 0.8064, 0.6723, 0.9566], ["Al", 0.7517, 0.7031, 0.2749], ["O", 0.4972, 0.5808, 0.8876], ["Si", 0.0456, 0.3703, 0.7639], ["Si", 0.7242, 0.712, 0.851], ["Al", 0.9274, 0.313, 0.0981], ["O", 0.1838, 0.1895, 0.4856], ["O", 0.3165, 0.2114, 0.2779], ["Al", 0.1035, 0.4894, 0.9884], ["O", 0.3669, 0.0441, 0.5007], ["Al", 0.5713, 0.6792, 0.4806], ["O", 0.4156, 0.4858, 0.32], ["O", 0.3775, 0.4429, 0.7126], ["Al", 0.3054, 0.0589, 0.813], ["Al", 0.5643, 0.9518, 0.8913], ["O", 0.0888, 0.8153, 0.3109], ["Si", 0.9427, 0.6178, 0.4704], ["O", 0.1228, 0.4277, 0.6563], ["O", 0.2036, 0.2003, 0.0717], ["O", 0.7884, 0.585, 0.1729], ["O", 0.7024, 0.5983, 0.7571], ["O", 0.1318, 0.3671, 0.8852], ["Al", 0.454, 0.7268, 0.8489], ["O", 0.936, 0.2867, 0.4707], ["O", 0.9595, 0.9766, 0.1669], ["Al", 0.2919, 0.8932, 0.017], ["O", 0.7794, 0.0518, 0.0828], ["O", 0.9636, 0.1837, 0.0254], ["Al", 0.2597, 0.3015, 0.9714], ["O", 0.1932, 0.0487, 0.7024], ["O", 0.9486, 0.9753, 0.9224], ["O", 0.2446, 0.8478, 0.5639], ["O", 0.8666, 0.5942, 0.595], ["O", 0.9924, 0.2448, 0.7228], ["Al", 0.0417, 0.9616, 0.3173], ["Al", 0.5086, 0.5701, 0.2311], ["O", 0.2038, 0.9826, 0.9147], ["O", 0.6971, 0.0155, 0.8494], ["Si", 0.9183, 0.3704, 0.3601], ["Al", 0.9213, 0.9844, 0.539], ["Al", 0.079, 0.9776, 0.7989], ["O", 0.4476, 0.7794, 0.475], ["Al", 0.8058, 0.7472, 0.6178], ["Al", 0.8338, 0.9627, 0.809], ["Si", 0.1287, 0.7339, 0.2022], ["O", 0.7813, 0.4102, 0.336], ["O", 0.9281, 0.8245, 0.5666], ["O", 0.778, 0.3462, 0.6531], ["O", 0.9953, 0.496, 0.4049], ["Al", 0.2127, 0.0427, 0.5448], ["O", 0.5363, 0.5326, 0.5465], ["O", 0.5864, 0.4729, 0.1321], ["Al", 0.6281, 0.2986, 0.6487], ["Al", 0.8909, 0.2389, 0.6071], ["O", 0.2101, 0.4003, 0.3542], ["O", 0.4108, 0.3659, 0.9534], ["O", 0.244, 0.6585, 0.7039], ["O", 0.0783, 0.6629, 0.5044], ["Al", 0.52, 0.5373, 0.724], ["Al", 0.2821, 0.493, 0.2134], ["O", 0.2224, 0.7993, 0.1176], ["Al", 0.7284, 0.4409, 0.1928], ["Al", 0.4174, 0.4568, 0.4734], ["O", 0.6001, 0.7883, 0.8769], ["O", 0.4641, 0.6919, 0.6954], ["O", 0.1445, 0.0651, 0.2701], ["O", 0.091, 0.8258, 0.7503], ["Si", 0.4736, 0.0045, 0.1516], ["O", 0.4381, 0.9798, 0.8084], ["Si", 0.2379, 0.1277, 0.187], ["O", 0.0775, 0.9719, 0.498], ["Al", 0.4773, 0.1591, 0.5331], ["Al", 0.8987, 0.6099, 0.0643], ["O", 0.9555, 0.4598, 0.0406], ["O", 0.9371, 0.4607, 0.7963], ["O", 0.3183, 0.7778, 0.9023], ["O", 0.8139, 0.108, 0.5561], ["O", 0.3866, 0.3006, 0.48], ["Al", 0.2478, 0.5108, 0.6653], ["O", 0.483, 0.9424, 0.2784], ["Al", 0.0915, 0.816, 0.5798], ["Al", 0.4667, 0.935, 0.4322], ["O", 0.4979, 0.2085, 0.6839], ["Al", 0.8104, 0.9737, 0.2431], ["O", 0.1144, 0.6189, 0.9136], ["Al", 0.1578, 0.5432, 0.4163], ["O", 0.9431, 0.0064, 0.7052], ["O", 0.7635, 0.306, 0.1154], ["O", 0.6784, 0.7628, 0.5431], ["O", 0.3176, 0.2118, 0.8444], ["Al", 0.7002, 0.124, 0.4464], ["O", 0.6162, 0.2496, 0.4987], ["O", 0.2163, 0.4333, 0.0832], ["Al", 0.6936, 0.1651, 0.1484], ["O", 0.1933, 0.613, 0.2741], ["O", 0.3271, 0.0226, 0.1289], ["O", 0.7304, 0.1135, 0.2935], ["O", 0.5797, 0.0323, 0.4862], ["Si", 0.2621, 0.2689, 0.4002], ["O", 0.8008, 0.8063, 0.7673], ["O", 0.5458, 0.1265, 0.1278], ["Al", 0.3439, 0.7349, 0.594], ["O", 0.8935, 0.9747, 0.3795], ["O", 0.9797, 0.3224, 0.2419], ["Al", 0.4331, 0.3128, 0.7946], ["O", 0.3943, 0.5792, 0.1225], ["O", 0.8579, 0.6844, 0.3834], ["O", 0.6056, 0.6484, 0.3241], ["Al", 0.4731, 0.4936, 0.0134], ["O", 0.4847, 0.9191, 0.0324], ["Si", 0.9224, 0.0493, 0.0466], ["Al", 0.1819, 0.7247, 0.8308], ["O", 0.0185, 0.6771, 0.1307], ["O", 0.5808, 0.3939, 0.7636]]}, "structure_after_r2scan": {"lattice_angstrom": [[11.53, 0.189, -0.146], [0.189, 10.814, 0.182], [-0.146, 0.182, 11.076]], "sites_fractional": [["O", 0.2893, 0.5546, 0.5156], ["Al", 0.8176, 0.4784, 0.7165], ["O", 0.7378, 0.8512, 0.2237], ["O", 0.8074, 0.675, 0.9542], ["Al", 0.7479, 0.7051, 0.2779], ["O", 0.4925, 0.5962, 0.8884], ["Si", 0.0547, 0.3677, 0.7658], ["Si", 0.7263, 0.711, 0.842], ["Al", 0.927, 0.313, 0.1059], ["O", 0.1852, 0.1801, 0.4699], ["O", 0.3272, 0.1991, 0.2752], ["Al", 0.1049, 0.4931, 0.992], ["O", 0.3705, 0.0371, 0.5076], ["Al", 0.568, 0.6785, 0.4815], ["O", 0.4157, 0.4895, 0.3289], ["O", 0.3805, 0.4383, 0.7104], ["Al", 0.3066, 0.0519, 0.8122], ["Al", 0.5794, 0.9567, 0.8828], ["O", 0.0781, 0.8149, 0.3256], ["Si", 0.9416, 0.6037, 0.4734], ["O", 0.1265, 0.4224, 0.6525], ["O", 0.2063, 0.2001, 0.0702], ["O", 0.7862, 0.5863, 0.1757], ["O", 0.7036, 0.5896, 0.7582], ["O", 0.1451, 0.3759, 0.8846], ["Al", 0.4482, 0.7595, 0.8402], ["O", 0.9391, 0.2722, 0.4974], ["O", 0.9614, 0.9797, 0.1593], ["Al", 0.264, 0.8917, 0.0186], ["O", 0.7801, 0.0634, 0.0761], ["O", 0.9621, 0.1922, 0.0165], ["Al", 0.2693, 0.3054, 0.9746], ["O", 0.2012, 0.051, 0.6947], ["O", 0.9418, 0.9789, 0.9123], ["O", 0.2354, 0.8462, 0.5486], ["O", 0.8644, 0.5841, 0.5962], ["O", 0.0094, 0.233, 0.7413], ["Al", 0.0427, 0.9714, 0.3119], ["Al", 0.5064, 0.5721, 0.2373], ["O", 0.1918, 0.9919, 0.9097], ["O", 0.6995, 0.0284, 0.8265], ["Si", 0.9193, 0.3496, 0.375], ["Al", 0.9165, 0.9911, 0.5236], ["Al", 0.0783, 0.9966, 0.7858], ["O", 0.4411, 0.7763, 0.4647], ["Al", 0.8051, 0.747, 0.6035], ["Al", 0.8336, 0.9647, 0.7947], ["Si", 0.1128, 0.7376, 0.2118], ["O", 0.7854, 0.3987, 0.346], ["O", 0.9237, 0.8289, 0.561], ["O", 0.781, 0.3233, 0.6793], ["O", 0.9966, 0.4806, 0.4072], ["Al", 0.2163, 0.0283, 0.5368], ["O", 0.5333, 0.5324, 0.5543], ["O", 0.5838, 0.4732, 0.1405], ["Al", 0.6322, 0.2855, 0.6663], ["Al", 0.8947, 0.2081, 0.6346], ["O", 0.2163, 0.3977, 0.3489], ["O", 0.4128, 0.3703, 0.9578], ["O", 0.2404, 0.6583, 0.7066], ["O", 0.0717, 0.6522, 0.5092], ["Al", 0.5169, 0.5414, 0.7318], ["Al", 0.2855, 0.5003, 0.2167], ["O", 0.1994, 0.8064, 0.1251], ["Al", 0.7266, 0.4422, 0.2018], ["Al", 0.4175, 0.4535, 0.4849], ["O", 0.6063, 0.7919, 0.8598], ["O", 0.454, 0.7009, 0.6911], ["O", 0.1651, 0.042, 0.2597], ["O", 0.0886, 0.8377, 0.7401], ["Si", 0.4896, 0.0097, 0.1398], ["O", 0.4352, 0.95, 0.8157], ["Si", 0.252, 0.1162, 0.1809], ["O", 0.0706, 0.9794, 0.4967], ["Al", 0.4774, 0.1547, 0.5427], ["Al", 0.8956, 0.613, 0.0701], ["O", 0.965, 0.4623, 0.0513], ["O", 0.9456, 0.4581, 0.797], ["O", 0.309, 0.7793, 0.9097], ["O", 0.7988, 0.1013, 0.55], ["O", 0.3836, 0.2929, 0.485], ["Al", 0.2472, 0.5062, 0.6695], ["O", 0.4878, 0.9481, 0.2723], ["Al", 0.0848, 0.8159, 0.5694], ["Al", 0.4678, 0.9368, 0.4263], ["O", 0.5041, 0.1937, 0.698], ["Al", 0.8111, 0.9834, 0.2352], ["O", 0.1049, 0.6328, 0.9204], ["Al", 0.1547, 0.5348, 0.4189], ["O", 0.9386, 0.0304, 0.6932], ["O", 0.7669, 0.316, 0.1125], ["O", 0.673, 0.7653, 0.5386], ["O", 0.3291, 0.2045, 0.8528], ["Al", 0.6876, 0.1337, 0.4419], ["O", 0.6084, 0.2578, 0.5104], ["O", 0.2234, 0.4386, 0.0856], ["Al", 0.6877, 0.1776, 0.139], ["O", 0.1862, 0.6135, 0.2773], ["O", 0.3423, 0.0132, 0.1069], ["O", 0.7201, 0.1222, 0.2884], ["O", 0.5757, 0.035, 0.4815], ["Si", 0.2694, 0.26, 0.3946], ["O", 0.8025, 0.8058, 0.7551], ["O", 0.5414, 0.1474, 0.1212], ["Al", 0.3367, 0.728, 0.5819], ["O", 0.8988, 0.9937, 0.3657], ["O", 0.9733, 0.2947, 0.2558], ["Al", 0.4401, 0.3073, 0.8032], ["O", 0.3936, 0.5889, 0.1263], ["O", 0.8547, 0.6804, 0.3881], ["O", 0.6076, 0.647, 0.3264], ["Al", 0.4713, 0.5031, 0.0159], ["O", 0.5402, 0.9301, 0.0331], ["Si", 0.9192, 0.0548, 0.0361], ["Al", 0.1774, 0.7294, 0.829], ["O", 0.0024, 0.6885, 0.1416], ["O", 0.5795, 0.3882, 0.7751]]}, "run_times": ["r²SCAN and HSE06 on the channel's crystal in our DFT code (8 atoms): 8 s on 16 vCPUs (Intel Xeon).", "melt and quench of the insulator on the channel with PET-MAD, 10 runs (297 atoms): 975 to 6,351 s each on 16 vCPUs (AMD EPYC, Intel Xeon).", "r²SCAN relaxation of the stack in our DFT code, 10 runs (393 atoms): 176 to 672 s each on 16 vCPUs (AMD EPYC, Intel Xeon).", "melt, quench and vibrations of the glass with PET-MAD, on its energy's gradient, 6 runs (117 atoms): 5,749 to 5,872 s each on 4 vCPUs (AMD EPYC).", "r²SCAN relaxation of the glass in our DFT code, 6 runs (117 atoms): 71 to 146 s each on 16 vCPUs (AMD EPYC).", "levels of the glass in our DFT code, once with HSE06 and twice with dielectric-dependent PBE0, 6 runs (117 atoms): 137 to 496 s each on 16 vCPUs (AMD EPYC, Intel Xeon)."]}